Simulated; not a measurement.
{"formula": "Mg8GaAl2", "space_group": "Immm", "property": "plasma frequency and Fermi velocity", "method": {"name": "r²SCAN", "program": "The DFT code and BoltzTraP2 26.3.1", "known_error": "In our tests on 28 metals, its plasma frequencies missed the measured ones by 13% in the median and were mostly too high, most of all in the magnets Fe and FeSn, at 1.7 and 2.6 times the measured."}, "notes": ["BoltzTraP2 interpolated the bands from 1173 irreducible k-points. The sums over the Fermi surface are at 300 K, without spin–orbit coupling. The plasma frequency is Drude's, unscreened. All electrons are taken to have one mean free path λ, which isn't calculated. Correlations that make electrons heavier are left out."], "values": {"plasma_frequency_eV": 5.41, "rms_fermi_velocity_1e5_m_per_s": 8.55, "resistivity_times_mean_free_path_1e-16_ohm_m2": 15.1, "lowest_plasma_frequency_eV": 5.27, "highest_plasma_frequency_eV": 5.58, "resistivity_times_mean_free_path_along_best_axis_1e-16_ohm_m2": 14.6, "resistivity_times_mean_free_path_along_worst_axis_1e-16_ohm_m2": 15.6}, "structure": {"cell": {"a": 4.848, "b": 6.568, "c": 14.417}, "sites": [["Mg", "4g", 0, 0.2615, 0], ["Mg", "4i", 0, 0, 0.1783], ["Mg", "8l", 0, 0.2361, 0.3544], ["Ga", "2b", 0, 0.5, 0.5], ["Al", "4j", 0.5, 0, 0.3197]], "relaxed_in": "r²SCAN", "starting_structure": "a calculated one from the Alexandria database"}, "ground_state": {"method": "r²SCAN", "program": "dft", "energy_above_hull_meV_per_atom": 44, "magnetic_order": "none"}, "notes_on_the_results": {"notes": ["The plasma frequency is 5.58 eV along a, 5.37 along b and 5.27 along c, with a root mean square of 5.41. On their own k-mesh, these sums have 0.32 states per eV and atom at the Fermi level.", "The resistivity times λ is 14.6 × 10⁻¹⁶ Ω m² along a, 15.1 along b and 15.6 along c, with a harmonic mean of 15.1."]}, "run_times": {"this_property": ["r²SCAN single point with band energies, 7 runs (11 atoms, 192 k-points): from 7 s (bands at 65 k-points) to 20 s (bands at 1,173 k-points) on 16 vCPUs (AMD EPYC), summing to 98 s.", "BoltzTraP2, band interpolation and Boltzmann transport, 4 runs (11 atoms, 8 bands): from 9 s (159 irreducible k-points) to 17 s (1,173 irreducible k-points) on 4 vCPUs (AMD EPYC), summing to 48 s.", "Together these used 29 vCPU-minutes."]}}